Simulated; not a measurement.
{"formula": "C14H14O2S2", "space_group": "P-1", "property": "relaxed structure and formation energy", "method": {"name": "r²SCAN+rVV10", "program": "dft", "known_error": "On molecular and organic crystals with hydrogen in our tests, none with a Hubbard U, it put 14 formation energies 0.1 eV per atom below their measured enthalpies, and made volumes 5% too small, on average. Its competing phases and elements may have used any of our builds. Put on one zero, their energies agreed within 0.13 meV per atom in nine of ten, but about one magnetic run in fifty ended in another state."}, "notes": ["The hull is built from a list of measured and predicted phases of these elements, in the same method. Most of those were relaxed by a learned potential and then loosely by DFT, which in a few left the potential's cell as it was.", "The formation energy leaves out zero-point energy, which matters with so much hydrogen.", "The cohesive energy is relative to free atoms, and not to free molecules.", "An organic compound can lie far above the hull and still keep, since its bonds change only over high barriers.", "The groups are judged by their atoms' distances, and leave out bonds to metals.", "A label such as C1 counts that element's sites, in the structure's order.", "The formation energy is relative to graphite, H₂ molecules, O₂ molecules and orthorhombic S₈.", "Our list of phases has no other structure of this formula, so none was compared.", "In a crystal of molecules, the gap in r²SCAN+rVV10 was typically 35 to 45% narrower than by G₀W₀ in our tests."], "structure": {"cell": {"a": 5.031, "b": 8.222, "c": 8.184, "alpha": 106.42, "beta": 99.8, "gamma": 101.07}, "sites": [["C", "2i", -0.0066, 0.2624, 0.3043], ["C", "2i", 0.0137, 0.9156, 0.2176], ["C", "2i", 0.0979, 0.6401, 0.7929], ["C", "2i", 0.26, 0.3659, 0.4178], ["C", "2i", 0.351, 0.6742, 0.9306], ["C", "2i", 0.3095, 0.5238, 0.3788], ["C", "2i", 0.4556, 0.3388, 0.5438], ["H", "2i", 0.0214, 0.9085, 0.0835], ["H", "2i", 0.0862, 0.2135, 0.78], ["H", "2i", 0.2234, 0.9578, 0.3017], ["H", "2i", 0.2957, 0.6572, 1.0494], ["H", "2i", 0.4737, 0.8082, -0.0388], ["H", "2i", 0.4261, 0.2186, 0.5764], ["H", "2i", 0.4784, 0.584, 0.8883], ["O", "2i", 0.0903, 0.5196, 0.251], ["S", "2i", 0.1969, 0.9395, 0.6986]], "relaxed_in": "r²SCAN+rVV10", "before_relaxation": {"source": "a measured one from the Crystallography Open Database", "space_group": "P-1", "cell": {"a": 5.207, "b": 8.255, "c": 8.523, "alpha": 105.62, "beta": 98.69, "gamma": 103.56}, "sites": [["C", "2i", 0.0002, 0.2654, 0.3049], ["C", "2i", 0.0094, 0.9196, 0.2136], ["C", "2i", 0.0758, 0.6314, 0.7821], ["C", "2i", 0.2615, 0.3664, 0.4173], ["C", "2i", 0.3191, 0.6595, 0.9122], ["C", "2i", 0.3233, 0.5291, 0.3869], ["C", "2i", 0.4432, 0.333, 0.5343], ["H", "2i", 0.0345, 0.9289, 0.1067], ["H", "2i", 0.08, 0.2003, 0.7985], ["H", "2i", 0.1828, 0.9571, 0.2905], ["H", "2i", 0.304, 0.5562, 0.9459], ["H", "2i", 0.3333, 0.758, 0.0072], ["H", "2i", 0.4102, 0.2271, 0.5573], ["H", "2i", 0.478, 0.6823, 0.868], ["O", "2i", 0.1161, 0.5308, 0.2656], ["S", "2i", 0.1958, 0.943, 0.7074]]}}, "values": {"formation_energy_eV_per_atom": -0.126, "energy_above_hull_meV_per_atom": 174, "cohesive_energy_eV_per_atom": 4.89, "band_gap_eV": 3.03, "gap_is_direct": false, "least_direct_gap_eV": 3.08, "density_g_per_cm3": 1.49, "volume_Å3_per_atom": 9.67, "magnetic_order": "none", "covalent_groups_of_non_metals_per_formula_unit": {"C14H14O2S2": 1}, "dimensions_of_bonding": 0, "is_polar": false, "nearest_neighbours_Å": {"C–H": 1.08, "C–C": 1.37, "C–O": 1.37, "C–S": 1.74}, "neighbours": {"C1": "2 C at 1.37 and 1.44 Å (107° apart) and 1 S at 1.74 Å", "C2": "3 H at 1.09 Å and 1 S at 1.81 Å", "C3 and C6": "2 C at 1.37 to 1.47 Å and 1 O at 1.37 Å", "C4": "3 C (1 at 1.40, 1 at 1.41 and 1 at 1.44 Å)", "C5": "3 H at 1.09 Å and 1 C at 1.47 Å", "C7": "1 H at 1.08 Å and 2 C at 1.38 and 1.40 Å (C–C–C 114°)", "H1, H2, H3, H4, H5, H6 and H7": "1 C at 1.08 to 1.09 Å", "O": "2 C at 1.37 Å (107° apart)", "S": "2 C at 1.74 and 1.81 Å (102° apart)"}, "lowest_mixture_of_other_formulas": [{"formula": "CH4", "space_group": "I-43m", "share_of_atoms": 0.391, "formation_energy_eV_per_atom": -0.258, "structure_is_from": "the Materials Project"}, {"formula": "C", "share_of_atoms": 0.359}, {"formula": "H2O", "space_group": "R-3", "share_of_atoms": 0.188, "formation_energy_eV_per_atom": -1.067, "structure_is_from": "the Materials Project"}, {"formula": "S", "share_of_atoms": 0.062}], "energy_above_that_mixture_meV_per_atom": 174}, "measured": ["The calculation began from the structure of COD 2209540 (Choi et al., Acta Crystallographica E, 2006, doi:10.1107/S1600536806021611).", "Measured: volume 10.43 Å³/atom (298 K, diffraction)."], "notes_on_the_results": {"notes": ["DFT reaches this structure both by itself and after a learned potential has taken the relaxation's first steps. No distortion of lower symmetry was looked for, except any that an order of spins or orbitals brings, so the crystal may be unstable against one.", "Its volume ends 7% smaller than in the measured structure from which it began. The calculation leaves out thermal and zero-point expansion.", "The strongest bonds, judged by their lengths, form separate C₁₄H₁₄O₂S₂ groups, and the shortest contact between those is H–H at 2.32 Å. Between atoms other than H it is C–O at 3.43 Å.", "No moments survive from a start with parallel spins.", "The band gap is indirect, from the zone-boundary point k = (0, 0.5, 0) to the zone-boundary point k = (−0.5, 0.5, 0.5). The least direct gap lies at the zone-boundary point k = (0, 0.5, 0). Here k is in the reciprocal axes of the conventional cell."]}, "run_times": {"relaxation_and_ground_state": ["The learned potential PET-MAD, first guess at the structure, which DFT may not use (32 atoms): 32 s on 4 vCPUs (AMD EPYC).", "r²SCAN+rVV10 single point, 2 runs (32 atoms, 36 k-points, spin-polarised): 8 to 11 s each on 16 vCPUs (AMD EPYC).", "r²SCAN+rVV10 relaxation, 5 runs (32 atoms): from 7 s (45 k-points, 2 steps) to 22 s (24 k-points, 14 steps) on 16 vCPUs (AMD EPYC), summing to 79 s.", "r²SCAN+rVV10 single point with band energies, 3 runs (32 atoms, 45 k-points): from 7 s (bands at 30 k-points) to 10 s (bands at 59 k-points) on 16 vCPUs (AMD EPYC), summing to 26 s.", "Together these used 35 vCPU-minutes."]}}